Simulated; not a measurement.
{"formula": "Ti2AlO", "space_group": "P6_3/mmc", "property": "a calculation that gave no result", "of": {"calculation": "a search for hops corrected by DFT", "settings": {"ion": "O", "by": "vacancy", "directions": 1}}, "method": {"name": "a search for hops corrected by DFT, for the crystal as relaxed in r²SCAN", "program": "UPET 0.3.1, and the DFT code"}, "structure": {"cell": {"a": 2.892, "c": 14.132}, "sites": [["Ti", "4f", "1/3", "2/3", 0.5937], ["Al", "2c", "1/3", "2/3", 0.25], ["O", "2a", 0, 0, 0]], "relaxed_in": "r²SCAN", "starting_structure": "a calculated one, made by putting other elements into a structure from the Materials Project or the Crystallography Open Database and relaxing it with the learned potential PET-OMat"}, "ground_state": {"method": "r²SCAN", "program": "dft", "energy_above_hull_meV_per_atom": 64, "magnetic_order": "none"}, "notes_on_the_results": {"notes": ["No barrier is given for O by vacancies, since DFT didn't settle the saddle in 10 steps from the learned potential's structure. The search ran in the learned potential PET-MAD, in a supercell of 72 atoms that repeats every 8.7 Å, with the crystal's lattice held. The vacancy is neutral, since the crystal is a metal. Energies are counted from the vacancy's lowest form, and the potential's values, in the same supercell, are in brackets. Those values and all of the potential's other figures below come from structures that the potential relaxed and DFT didn't. The hop calculated in r²SCAN is one of 2.89 Å along a, with its saddle at 2.91 eV (2.09). DFT's steps broke off before they had settled the saddle at 2.91 eV, so that energy is only the last step's, and is no result. The potential's own energies, on structures that it relaxed and DFT didn't, give 2.09 eV in this supercell. Taken as they stand, DFT's give a path in the ab plane at 2.91 eV. That figure comes from a run that broke down, so it is no result. The potential's own figures are also in doubt, since the top of a hop that may decide the barrier changes from 2.09 to 4.14 eV between supercells of 72 and 288 atoms. Within one search, any second potential only recalculates the energies, with no atom moved, and its figures aren't given here."]}, "run_times": {"this_calculation": ["The learned potential PET-MAD, relaxations and nudged elastic bands for a vacancy's hops, then single points of the smaller cell in PET-OMat (71 atoms, at least 1 path, minima and saddles relaxed again with 287 atoms): 5.4 min on 16 vCPUs (AMD EPYC).", "The learned potential PET-MAD, finite-difference Hessian to precondition DFT's steps, 2 runs (71 atoms): 45 to 51 s each on 4 vCPUs (AMD EPYC).", "r²SCAN single point, 13 runs (71 atoms, 75 k-points): 15 s to 4.2 min each on 16 vCPUs, summing to 25 min.", "Together these used 8.1 vCPU-hours."]}}